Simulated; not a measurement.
{"formula": "KCu3S2", "space_group": "C2/m", "property": "relaxed structure and ground state", "method": {"name": "rev-vdW-DF2", "program": "VASP 6.6.1", "in_general": "The crystal is relaxed with density functional theory in VASP, a plane-wave PAW code, using rev-vdW-DF2, a nonlocal van der Waals functional, with spin. DFT starts from a learned potential's guess (PET-MAD or PET-OMat) where that lies near the starting structure, and from the starting structure too where the guess goes far. A few collinear magnetic orders are tried wherever a moment survives, and the relaxation keeps the starting symmetry unless such an order lowers it. All this is at 0 K, for perfectly ordered crystals, without zero-point energy, spin–orbit coupling or a Hubbard U. VASP gives the energies, forces and stresses, and our own optimiser moves the atoms and the cell, with the stress corrected for the finite cutoff."}, "structure": {"cell": {"a": 14.547, "b": 3.883, "c": 8.207, "beta": 113.4}, "sites": [["K", "4i", 0.1345, 0, 0.0436], ["Cu", "4i", 0.0648, 0, 0.4105], ["Cu", "4i", 0.31, 0, 0.5825], ["Cu", "4i", 0.4055, 0, 0.3586], ["S", "4i", 0.1942, 0, 0.6966], ["S", "4i", 0.4782, 0, 0.764]], "relaxed_in": "rev-vdW-DF2", "starting_structure": "a measured one from the Crystallography Open Database", "before_relaxation": {"space_group": "C2/m", "cell": {"a": 14.773, "b": 3.946, "c": 8.182, "beta": 113.5}, "sites": [["K", "4i", 0.1346, 0, 0.0433], ["Cu", "4i", 0.0606, 0, 0.4021], ["Cu", "4i", 0.3116, 0, 0.5735], ["Cu", "4i", 0.4036, 0, 0.3564], ["S", "4i", 0.1953, 0, 0.6847], ["S", "4i", 0.4796, 0, 0.7605]]}}, "values": {"volume_Å3_per_atom": 17.73, "density_g_per_cm3": 4.59, "formation_energy_eV_per_atom": -0.519, "band_gap_eV": 0.44, "least_direct_gap_eV": 0.53, "magnetic_order": "none"}, "measured": ["Measured at an unlisted temperature: a = 14.773 Å, b = 3.946 Å, c = 8.182 Å and β = 113.50° (Zeitschrift für Naturforschung B 32, 11, 1977; COD 7221193). The relaxed volume is 2.7% smaller. In the measured cell, the relaxed fractional coordinates put every atom within 0.11 Å of its measured place."], "notes_on_the_results": {"notes": ["Relaxed KCu₃S₂: space group C2/m, 12 atoms in the primitive cell, 17.73 Å³ per atom, 4.59 g/cm³", "Neighbours: K has 7 S at 3.17 to 3.32 Å. Cu1 has 3 S at 2.35 Å and 7 Cu at 2.63 to 2.92 Å. Cu2 has 2 S at 2.23 and 2.30 Å (121° apart) and 5 Cu (2 at 2.60, 2 at 2.65 and 1 at 2.71 Å) [2 more S at 2.98 Å]. Cu3 has 3 S (1 at 2.29 and 2 at 2.36 Å) and 6 Cu at 2.63 to 2.92 Å [1 more S at 3.06 Å]. S1 has 4 Cu (1 at 2.23, 1 at 2.35 and 2 at 2.36 Å) and 3 K (2 at 3.21 and 1 at 3.29 Å). S2 has 4 Cu (1 at 2.29, 1 at 2.30 and 2 at 2.35 Å) and 4 K (2 at 3.17 and 2 at 3.32 Å) [SCu₄K₄ square antiprism]. The shortest K–Cu distance is 3.45 Å and K–K 3.69 Å.", "Formation energy: −0.519 eV per atom, from bcc K (space group Im-3m), fcc Cu (space group Fm-3m) and orthorhombic S₈ (space group Fddd).", "Magnetism: no moments survive from a start with parallel spins.", "Band gap (rev-vdW-DF2): 0.44 eV, indirect, from the zone-boundary point k = (1, 0, −0.5) to Γ. The least direct gap is 0.53 eV, at Γ. Here k is in the reciprocal axes of the conventional cell."]}, "run_times": {"this_calculation": ["VASP, rev-vdW-DF2 single point, 3 runs (12 atoms): from 60 s (24 k-points, spin-polarised, light settings) to 2.6 min (108 k-points) on 16 vCPUs (AMD EPYC), summing to 5.5 min.", "The learned potential PET-OMat, finite-difference Hessian to precondition DFT's relaxation (12 atoms): 9 s on 4 vCPUs (Intel Xeon).", "VASP, rev-vdW-DF2 relaxation (12 atoms, 48 k-points, 4 steps): 3.3 min on 16 vCPUs (Intel Xeon).", "VASP, rev-vdW-DF2 single point with band energies (12 atoms, 108 k-points, bands at 200 k-points): 5.7 min on 16 vCPUs (AMD EPYC).", "Together these used 3.9 vCPU-hours."]}}